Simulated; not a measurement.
{"formula": "Hf3Zr3FeBi2", "space_group": "P-62m", "property": "magnetic moments under pressure", "method": {"name": "r²SCAN, from cells of slightly less and more volume with the shape and atoms relaxed, at 0 K", "program": "dft", "known_error": "In our tests of r²SCAN on three strongly magnetic metals, the net moment's fall with pressure was within 12% of the measured one in two of them, but three times too small in YFe₂, and in 29 crystals whose d ln m/d ln V was 1 or more, another meta-GGA found no magnetic order in half, and typically differed by a factor of two in the rest."}, "notes": ["The values leave out spin–orbit coupling.", "The remaining notes are on the crystal's structure and ground state.", "r²SCAN can give a metal moments that are too large, or that the real one lacks, and can choose the wrong order."], "caution": "The crystal's structure or ground state is in some doubt; see the notes after the results.", "structure": {"cell": {"a": 7.82, "c": 3.72}, "sites": [["Hf", "3f", 0.2321, 0, 0], ["Zr", "3g", 0.6061, 0, 0.5], ["Fe", "1b", 0, 0, 0.5], ["Bi", "2c", "1/3", "2/3", 0]], "relaxed_in": "r²SCAN", "starting_structure": "a calculated one from the Open Quantum Materials Database"}, "values": {"log_moment_slope_with_log_volume": 1.92, "hydrostatic_bulk_modulus_GPa": 110}, "ground_state": {"method": "r²SCAN", "program": "dft", "energy_above_hull_meV_per_atom": 0, "magnetic_order": "antiferromagnetic", "kind_of_order_is_decided_in_this_method": false}, "notes_on_the_results": {"notes": ["With 2% less and more volume (steps of 0.02 in ln V), and the shape and atoms relaxed, in the same magnetic order, the pressure changes by +2.30 and −2.11 GPa, which is a bulk modulus of 110 GPa. Each 1% of volume changes a by 0.28% and c by 0.44%.", "The integral of the spin density's size, which is 0.31 μB per atom, changes by −3.92% when squeezed and by +3.76% when stretched, so d ln m/d ln V is 1.92.", "The remaining notes are on the crystal's structure and ground state.", "The magnetic order is undecided, since the lowest states are too close to rank with confidence."]}, "run_times": {"this_property": ["r²SCAN relaxation in a fixed cell, 8 runs (18 atoms, 240 k-points, spin-polarised): from 71 s (1 step) to 2.8 min (4 steps) on 16 vCPUs (AMD EPYC), summing to 16 min."]}}